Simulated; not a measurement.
{"formula": "FePd3Al4", "space_group": "P4/mmm", "property": "magnetocrystalline anisotropy and orbital moments", "method": {"name": "r²SCAN with spin–orbit coupling, in the projected form, by second variation, summed by tetrahedra", "program": "dft", "known_error": "On 20 ferromagnetic metals in our tests, given their measured structures and orders, it had the measured easy direction for 16 and the anisotropy constant within a factor of two for 10, but another order can reverse its sign. r²SCAN has no unique form for spins that can tilt. On 60 random magnets with small cells, in the DFT code but with smearing, older PAW data and coarser k-meshes, the spin–orbit part in its multicollinear form, which we trust less, differed from the projected form's by a median of 21%, and had the other sign for 6. In the projected form, second variation came within 10% of self-consistent runs for 56 of the 58 of those that had both."}, "notes": ["In the calculated order, spins are opposed in all of the Fe–Fe pairs at 2.98 Å and in none at 4.22 Å. The real crystal's pattern can be another.", "The anisotropy is for 0 K, and includes the dipolar energy. We haven't tested the orbital moments against measurements.", "An element's sites are numbered as they come in the structure.", "The remaining notes are on the crystal's structure and ground state.", "r²SCAN puts the magnetic metals Cr, Fe and Co too low in energy beside many of their compounds, so one that has been made can seem unstable, most of all where that element is among its competing phases.", "r²SCAN can give a metal moments that are too large, or that the real one lacks, and can choose the wrong order."], "structure": {"cell": {"a": 2.983, "c": 12.272}, "sites": [["Fe", "1a", 0, 0, 0], ["Pd", "1b", 0, 0, 0.5], ["Pd", "2g", 0, 0, 0.2434], ["Al", "2h", 0.5, 0.5, 0.1102], ["Al", "2h", 0.5, 0.5, 0.3716]], "relaxed_in": "r²SCAN", "starting_structure": "a calculated one from the Alexandria database"}, "values": {"anisotropy_constant_MJ_per_m3": 0.099, "anisotropy_energy_meV_per_magnetic_atom": 0.067, "easy_axis": "c", "direction_is_clear_of_the_k_point_error": true, "orbital_moments_μB": {"spins along c": {"Fe": 0.032, "Pd1": 0.002, "Pd2": 0.001}, "spins along a": {"Fe": 0.04, "Pd1": 0.003, "Pd2": 0.003}}}, "ground_state": {"method": "r²SCAN", "program": "dft", "energy_above_hull_meV_per_atom": 36, "magnetic_order": "antiferromagnetic"}, "notes_on_the_results": {"notes": ["Spin–orbit coupling is added to the collinear state by second variation. In r²SCAN the spin moments within atomic spheres are Fe ±1.54 μB.", "The easy axis is c. Spins at right angles to it, along a, cost 0.067 meV per magnetic atom more, so K = 0.099 MJ/m³, to within about 0.008 from the k-points and how they are summed.", "In meV per magnetic atom, the energy along a less that along c is made of +0.059 from spin–orbit coupling in second variation with smearing, +0.000 from removing the smearing and +0.009 from the dipolar fields between the atoms (without a sample's shape). Half the change in each element's spin–orbit energy is Fe +0.051, Pd +0.004, Al +0.004. That splits what two elements cause together equally between them, and would add up to the first part if second order were exact.", "Orbital moments are means over a site's atoms, projected on orthogonalised (Löwdin) atomic orbitals, in second variation, and positive where parallel to the atom's spin.", "The dipolar part is summed over the spin density of the run without spin–orbit coupling. It leaves out each atom's field on itself, taking an atom to be all the points that lie nearest to it. With touching spheres as the atoms, it would be +0.008 meV per magnetic atom, in place of +0.009.", "In its projected form, r²SCAN sees the spin density only along the direction that is being tested, so a tilt of the spins away from that direction has no exchange field.", "The finest k-mesh has 1,944 points. The directions' energies are summed on it by tetrahedra, which have no smearing but converge more slowly with the k-mesh. The density, the spin and orbital moments and the elements' shares have a Gaussian smearing of 0.1 eV. The PAW data and the cutoff, of 561 eV, are the defaults of the DFT code."]}, "run_times": {"this_property": ["r²SCAN single point (16 atoms, 243 k-points, spin-polarised): 13 s on 4 vCPUs (Intel Xeon).", "NumPy and SciPy, dipolar sum over the spin density: 5 s on 4 vCPUs (Intel Xeon).", "r²SCAN single point with force-theorem magnetic anisotropy, continued from the converged state (16 atoms, 243 k-points, 1,944-point k-mesh for the non-self-consistent bands, spin-polarised): 3.5 min on 4 vCPUs (Intel Xeon).", "Together these used 15 vCPU-minutes."]}}